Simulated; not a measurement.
{"film": "amorphous Ga–Zn oxide (Ga:Zn = 1:5)", "defect": "one added H", "method": "Plane-wave PAW DFT in VASP 6.6.1, with the potentials In_d, Ga_d_GW, Zn, O and H, at 450 eV, in a periodic amorphous cell of about 72 metal atoms, made self-consistent at the one k-point (¼, ¼, ¼). Each run begins with a rough one in PBEsol, which in a charged cell gives a BRMIX warning, as it starts from neutral atoms. Every run is a single point at a structure that r²SCAN relaxed in our DFT code, in a cell that a learned potential had quenched. A defect's structure is a minimum from a search about one site. It needn't be the lowest there, nor its charge the stable one. The cell has one defect for about 100 O, and a uniform background cancels any charge. Its O are matched to the perfect film's by the least movement, which also names any vacant site, and a distance from the defect is from the nearest of that site and its H. r²SCAN and LAK are meta-GGAs, and HSE06 is a screened hybrid. A quadrupole coupling, as NMR sees it, is C_Q = eQV_zz/h, where V_zz is the largest principal value in size of the electric field gradient at the nucleus, with the atoms at rest and no spin. η is that tensor's asymmetry, from 0 to 1, and near 1 the sign of C_Q means little. Q is 2.85783 for ²H, −25.58 for ¹⁷O, 772 for ¹¹⁵In, 107 for ⁷¹Ga and 122 for ⁶⁷Zn, in mb (Pyykkö, Mol. Phys. 116, 1328, 2018), the last good to 8%. The cores are frozen, so their polarisation is left out. The atoms described are any H, any hydroxyl's O, the nearest metal to any H on metal and, where electrons are trapped, the nearby metal or pair of metals whose spheres gain most s electrons in r²SCAN. Beside an H, those must also match the metals that hold the electrons in our DFT code. If that leaves no O or no metal, the most changed one is added, which is that within 4 Å whose 1s level the defect moves most, up or down. In, Ga and Zn count as bonded to O within 2.65, 2.35 and 2.5 Å, and to H within 2.45, 2.2 and 2.25, and H to O within 1.3.", "film's_making": "The film is modelled by 7 cubic, periodic and stoichiometric cells of 150 atoms, with no surface and no hydrogen of their own. A learned potential cooled each from a melt, at 30 K/ps from 1,900 to 700 K, at no pressure. Most compositions were cooled more slowly, but those like this one then tend to crystallise. 1 more of this film's cells was dropped for beginning to crystallise. r²SCAN relaxed the cells to zero pressure, though a cube keeps a shear stress of about 1 GPa, and aged them: it put a vacancy (neutral, and +2) or a proton at each O, or a hydride beside each metal atom, relaxed, undid that and relaxed again, and kept any form that was over 0.04 eV lower with no O–O or metal–metal bond. A wider search can still find lower ones. A sputtered or ALD film isn't made so, and its structure may differ.", "known_errors": "Against PySCF's r²SCAN with all electrons in 11 small molecules, the gradients at In, Ga and Zn were on average 10 to 12% too small with the usual potentials, and 2 to 4% with semicore ones, which free the next s and p shells. With either they were about 4% too small at O, and 3% too large at H. In four cells of amorphous InGaZnO₄, semicore potentials raised In's by 10%, Ga's by 9% and Zn's by 4%. No value here is corrected for that. In five defects' cells with the usual potentials, a cutoff of 600 eV or four k-points moved an element's in r²SCAN by under 1% on average. No larger cell was tried, and no second code has repeated a film.", "lab_check": "Against seven measured couplings of Zn, Ga and O in crystalline oxides and hydroxides, r²SCAN's median miss was 20%, which misses our bar of 15%, LAK's 20% and HSE06's 18%. r²SCAN's were 20 to 26% too small at three Ga, 43% at the one Zn, and up to 17% too large at three O. With semicore potentials, which we tried afterwards, its median miss was 18%. We found none at In or H, or in a film.", "series": "Quadrupole couplings: added H atoms in amorphous Ga–Zn oxide (Ga:Zn = 1:5)", "cell": {"name": "cell 3, site 119", "atoms_with_no_defect": "Ga12 Zn60 O78", "side_Å": 12.41, "film's_density_g/cm³": 5.27}, "charge": "+1", "hydrogen_is": "a hydroxyl", "atoms_within_4_Å_of_the_defect_or_described_below,_by_their_numbers_in_this_cell,_xyz_in_Å": "H 150: 0.00 0.00 0.00; O 147: 0.80 -0.42 -0.35; O 119: -0.94 2.26 0.75; Zn 42: 0.62 -2.29 -1.06; Zn 66: 1.91 0.85 -1.61; Zn 54: 2.38 -0.78 0.92; O 102: -1.26 -2.44 -0.38; Zn 17: -1.01 2.64 -1.17; O 93: 0.71 2.29 -2.05; O 105: 3.23 0.58 -0.21; Ga 8: -2.62 -1.69 -1.35; O 133: 2.48 -2.57 -0.03; O 108: -2.02 -0.92 -2.93; O 135: -2.65 1.90 -1.78; Ga 6: -2.55 2.62 1.50; O 141: -2.83 -0.88 2.61", "about_this_form": ["The film doesn't go back once this defect is undone, so its changes include a lasting rearrangement."], "nuclei": [{"nucleus": "²H of atom 150", "is": "a hydroxyl's H", "neighbours_(and_how_many_O_each_metal_has)": "nearest O at 0.968 and 2.56 Å; its O has Zn at 2.01 Å (4 O), Zn at 2.06 Å (4 O), Zn at 2.10 Å (4 O)", "C_Q_MHz": {"r²SCAN": 0.292, "LAK": 0.293, "HSE06": 0.293}, "η": {"r²SCAN": 0.01, "LAK": 0.01, "HSE06": 0.01}}, {"nucleus": "¹⁷O of atom 147", "is": "a hydroxyl's O", "neighbours_(and_how_many_O_each_metal_has)": "Zn at 2.01 Å (4 O), Zn at 2.06 Å (4 O), Zn at 2.10 Å (4 O); H at 0.968 Å", "from_the_defect_Å": 0.97, "in_the_perfect_film": "Zn at 1.95 Å (5 O), Zn at 1.98 Å (4 O), Zn at 1.99 Å (4 O), Zn at 2.02 Å (4 O)", "moved_from_there_Å": 0.12, "in_the_perfect_film_in_r²SCAN": {"C_Q_MHz": 2.15, "η": 0.55}, "C_Q_MHz": {"r²SCAN": -6.38, "LAK": -6.52, "HSE06": -6.46}, "η": {"r²SCAN": 0.24, "LAK": 0.27, "HSE06": 0.22}}, {"nucleus": "⁶⁷Zn of atom 42", "is": "the most changed metal within 4 Å", "neighbours": "O at 1.89, 2.00, 2.01 and 2.14 Å; nearest metal Ga at 2.97 Å", "from_the_defect_Å": 2.6, "in_the_perfect_film": "O at 1.91, 1.95, 2.01, 2.22 and 2.48 Å; nearest metal Ga at 2.96 Å", "moved_from_there_Å": 0.14, "in_the_perfect_film_in_r²SCAN": {"C_Q_MHz": 22.8, "η": 0.97}, "C_Q_MHz": {"r²SCAN": 22.1, "LAK": 22.5, "HSE06": 22.5}, "η": {"r²SCAN": 0.92, "LAK": 0.91, "HSE06": 0.95}}], "other_atoms_within_4_Å": {"columns": "the atom (and its neighbours), its distance from the defect in Å, C_Q in MHz in the perfect film in r²SCAN, the same here in r²SCAN, LAK and HSE06, and η here in r²SCAN", "rows": ["O 119 (GaZn2) 2.56 4.84 -3.71 -3.54 -3.84 0.30", "Zn 66 (4 O) 2.64 30.8 29.0 29.7 29.3 0.73", "Zn 54 (4 O) 2.67 -19.3 24.4 24.9 24.9 0.51", "O 102 (Ga2Zn) 2.77 5.11 5.02 4.64 5.24 0.85", "Zn 17 (4 O) 3.06 -16.3 23.6 24.0 24.4 0.46", "O 93 (Zn4) 3.15 -1.74 -1.78 1.69 -1.85 0.96", "O 105 (Zn4) 3.29 1.71 1.20 1.22 1.19 0.78", "Ga 8 (4 O, was 5 O) 3.40 8.2 14.1 14.2 14.8 0.35", "O 133 (GaZn3) 3.57 2.67 2.35 2.22 2.46 0.31", "O 108 (GaZn2, was GaZn3) 3.68 -2.48 -3.92 -3.69 -4.10 0.96", "O 135 (Zn3, was GaZn3) 3.71 2.01 4.93 4.55 5.13 0.67", "Ga 6 (4 O) 3.95 12.5 -14.7 -14.6 -15.5 0.97", "O 141 (Zn3) 3.95 4.81 4.83 4.47 5.01 0.37"]}, "run_times": ["r²SCAN ground state, with core levels and field gradients, in VASP, 2 runs (150 to 151 atoms): 329 to 369 s each on 16 vCPUs (AMD EPYC, Intel Xeon).", "LAK ground state, with core levels and field gradients, in VASP (151 atoms): 742 s on 16 vCPUs (Intel Xeon).", "HSE06 ground state, with core levels and field gradients, in VASP (151 atoms): 1,590 s on 16 vCPUs (Intel Xeon)."]}